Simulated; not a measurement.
{"material": "amorphous SiO₂/largely crystalline HfO₂ with an oxide layer of 75% Th and 25% B", "family": "dipole layers between amorphous silica and largely crystalline hafnia", "design": {"dopant": "B", "codopant": "Th", "share": 75}, "added_cations_1e14_per_cm2": {"B": 1.81, "Th": 5.44}, "method": "Learned potentials made this structure. NEP89 quenched the two films, and PET-MAD relaxed them, and then, with every mass set to 25 u, melted the middle of the stack at 5000 K, held it at 3200 K for 4.5 ps, cooled it to 1400 K in 9 ps and then to 100 K, and relaxed it. r²SCAN at 500 eV (PAW, Γ point, dipole correction) then relaxed it for up to 12 steps, towards 0.12 eV/Å. Atoms tagged 0 stayed where the potentials put them, and those tagged 2 moved as one body. The undoped stacks' and crystalline oxides' values were calculated beforehand in the DFT code, with the same PAW files. A threshold shift is the vacuum step of a blank, which is the same stack with a layer of HfO₂, less this stack's.", "check_against_measurements": "This method missed its check: for six elements, differences between mean shifts were 0.32 V off, where 0.25 was allowed and predicting no change gives 0.44. That supports a large change's direction, and not its size. The other quantities are unchecked. No measured shift was compared for B. No measured shift was compared for Th.", "limits": "There is no silicon channel, gate metal or fixed charge, and the layer was put at the interface by hand. The potentials have no explicit long-range electrostatics. PET-MAD's energies favour large dipoles more than r²SCAN's do, so it probably exaggerates differences between layers. The slab's free faces can set its gap. The melt's height is fixed by an assumed volume for each oxide, which the added thickness mostly repeats.", "note": "This is one small glass. Its step scatters from glass to glass by 0.6 to 1.2 V, depending on the layer, so only the mean of many is a prediction. A state's shares are as the DFT code divides it among the atoms, and another division would give other shares.", "zero_of_the_shifts": "The blank only adds HfO₂ to HfO₂, which should shift nothing, yet its vacuum step lies 0.26 ± 0.05 V from that of the stack with no layer, for an unknown cause. So the zero of these shifts is unsure by about that much, and those from the blank were mostly more negative than the measured ones.", "threshold_shift_of_all_cells_V": {"mean": -0.376, "standard_error": 0.064, "cells": 128, "mean_from_the_stack_with_no_layer": -0.111}, "r2SCAN": {"vacuum_step_hafnia_less_silica_eV": -1.273, "slab_gap_eV": 4.433, "highest_filled_state_shares": {"O": 0.94, "Si": 0.0, "Hf": 0.04, "Th": 0.01, "B": 0.0}, "lowest_empty_state_shares": {"O": 0.4, "Si": 0.0, "Hf": 0.51, "Th": 0.09, "B": 0.0}, "threshold_shift_V": -0.116, "largest_force_left_eV_per_angstrom": 0.119, "dopants": {"B": {"effective_coordination_number": 2.97, "oxygen_bond_angstrom": 1.372, "share_of_its_oxygens_on_Si": 0.5, "share_of_its_oxygens_on_Hf": 0.33}, "Th": {"effective_coordination_number": 6.07, "oxygen_bond_angstrom": 2.361, "share_of_its_oxygens_on_Si": 0.33, "share_of_its_oxygens_on_Hf": 0.7}}, "Si_O_Si_bridges": 40, "oxygens_on_one_Si": 16, "O_O_bonds": 0}, "structure_from_the_learned_potentials": {"cell_angstrom": [10.5, 10.5, 29.0], "elements": "O O O Si O O Si Si O O O O O O Si O O Si Si O O O Si O O Si Si Si Si O O O Si Si O O O O O O O O O Si O Si O O O O O O Si Si Si O Si O Si O Si O O Si O Si Si O O O O O O O Hf O O O Hf O O O Hf O O O O Hf Hf Hf O Hf Hf Hf O Hf Hf O Hf O Hf Hf O O O Hf Hf O O O O O Hf O O O Hf O O O Hf Hf O Hf O Hf Hf O O O O O O O O O Hf O O O O O O O O Th O O B O B O O Th O Th Th O O Th O O Th O O O O", "tags": "00101011101100111000011000001111010101111000110011001100011111110000110021212221121112122211212111211121221221111212221222212111111222112222121211111111111111111111111", "positions_angstrom": [[1.993, 1.491, 8.691], [4.124, 2.274, 7.294], [1.132, 6.83, 12.359], [9.264, 4.665, 5.77], [8.571, 8.645, 9.663], [5.684, 2.677, 5.263], [4.867, 9.673, 9.298], [3.735, 3.877, 11.13], [8.136, 0.66, 10.166], [8.797, 4.752, 7.325], [4.697, 10.257, 13.232], [1.028, 5.826, 9.647], [2.145, 7.383, 7.754], [10.11, 0.345, 8.447], [6.663, 5.069, 10.68], [6.91, 8.972, 14.017], [3.556, 3.361, 9.632], [0.971, 0.713, 7.684], [4.201, 2.12, 5.689], [4.209, 0.537, 5.326], [8.827, 8.846, 5.78], [3.735, 2.75, 12.374], [8.731, 10.174, 9.025], [0.707, 1.694, 6.401], [6.186, 9.282, 5.759], [2.077, 8.446, 6.522], [9.853, 7.606, 6.09], [4.667, 9.713, 6.147], [2.576, 2.669, 13.691], [7.012, 8.114, 19.227], [7.082, 6.629, 10.844], [6.693, 4.628, 9.109], [0.854, 7.152, 8.719], [9.168, 3.593, 11.072], [7.365, 2.613, 7.394], [7.708, 4.179, 11.544], [4.688, 10.034, 7.736], [3.527, 9.334, 10.116], [7.793, 8.452, 16.339], [0.862, 8.319, 9.873], [8.663, 2.873, 15.711], [10.065, 7.369, 7.716], [2.804, 2.816, 5.116], [7.881, 3.848, 8.311], [5.548, 0.457, 10.059], [6.814, 0.366, 11.094], [1.689, 9.894, 7.126], [1.978, 3.761, 7.392], [10.27, 4.695, 11.522], [5.138, 4.758, 11.295], [3.549, 8.567, 5.846], [7.71, 10.076, 7.783], [7.139, 8.18, 10.322], [1.073, 5.604, 11.276], [2.926, 2.761, 8.261], [8.186, 3.61, 5.097], [1.425, 3.113, 6.007], [5.881, 8.374, 9.319], [5.264, 8.906, 13.895], [4.74, 7.63, 13.034], [8.098, 9.958, 16.883], [6.674, 1.359, 12.34], [3.139, 1.39, 14.503], [7.793, 7.829, 14.767], [9.304, 6.249, 5.353], [7.235, 2.443, 5.771], [7.643, 9.903, 6.172], [7.726, 0.898, 5.481], [8.958, 3.394, 9.468], [2.523, 4.847, 11.567], [0.268, 4.088, 5.437], [0.856, 7.983, 5.538], [8.21, 4.81, 23.851], [9.406, 8.4, 20.261], [1.666, 3.057, 23.475], [9.347, 6.787, 18.143], [8.208, 1.311, 23.846], [0.195, 10.058, 22.089], [9.581, 8.307, 22.376], [4.184, 1.306, 20.146], [6.832, 5.293, 19.334], [0.193, 3.059, 22.087], [5.302, 1.632, 13.779], [3.824, 2.808, 17.986], [7.74, 5.069, 16.794], [2.918, 10.065, 21.891], [4.102, 8.394, 20.247], [1.667, 10.058, 23.477], [1.667, 6.557, 23.47], [6.918, 6.558, 23.478], [6.884, 10.452, 17.833], [2.839, 2.958, 19.715], [4.333, 8.31, 22.373], [2.829, 10.06, 19.678], [2.961, 8.31, 23.843], [7.952, 10.054, 19.775], [8.287, 6.644, 19.876], [9.265, 9.828, 18.056], [6.914, 3.057, 23.475], [1.461, 6.214, 18.405], [7.633, 3.322, 19.722], [0.895, 7.152, 14.629], [0.518, 1.309, 23.903], [9.058, 2.774, 18.496], [2.961, 4.807, 23.841], [9.581, 1.308, 22.375], [0.179, 1.402, 18.624], [5.77, 8.312, 23.903], [5.443, 3.057, 22.085], [0.647, 5.397, 15.753], [6.461, 2.99, 17.99], [9.691, 2.228, 11.75], [5.342, 1.341, 18.345], [2.92, 6.56, 21.887], [1.096, 2.563, 13.092], [5.446, 6.56, 22.088], [4.328, 1.307, 22.375], [0.52, 4.811, 23.901], [8.586, 0.488, 15.755], [8.169, 10.058, 21.892], [6.916, 10.058, 23.475], [9.579, 4.808, 22.376], [8.211, 8.308, 23.849], [6.688, 3.457, 16.0], [0.52, 8.305, 23.901], [2.988, 6.737, 19.748], [0.336, 8.209, 18.322], [9.46, 0.922, 20.198], [2.918, 6.485, 15.098], [4.605, 8.857, 15.423], [9.214, 4.784, 20.217], [8.168, 6.558, 21.893], [0.195, 6.558, 22.081], [5.769, 4.808, 23.9], [3.927, 10.34, 17.923], [1.66, 1.281, 20.01], [4.332, 4.808, 22.371], [5.767, 1.308, 23.901], [2.914, 3.054, 21.888], [2.96, 1.31, 23.851], [5.087, 4.941, 16.198], [8.165, 3.062, 21.891], [1.024, 8.211, 16.397], [5.447, 10.059, 22.082], [3.632, 4.806, 20.194], [1.954, 9.103, 11.598], [4.061, 6.57, 18.023], [6.81, 1.342, 19.922], [9.292, 1.687, 15.973], [1.345, 10.164, 18.093], [0.387, 1.732, 12.22], [6.92, 9.274, 11.502], [1.808, 8.92, 14.005], [9.877, 4.648, 17.41], [1.218, 3.34, 18.472], [6.209, 6.676, 17.427], [2.712, 9.908, 15.904], [0.865, 0.528, 11.868], [5.772, 1.596, 15.72], [2.816, 4.93, 16.797], [9.324, 7.499, 14.4], [5.932, 3.621, 14.059], [4.728, 5.625, 13.947], [0.032, 1.653, 16.531], [1.642, 8.342, 19.823], [2.919, 3.973, 14.548], [6.688, 6.626, 14.92]]}, "structure_after_r2SCAN": {"cell_angstrom": [10.5, 10.5, 29.0], "elements": "O O O Si O O Si Si O O O O O O Si O O Si Si O O O Si O O Si Si Si Si O O O Si Si O O O O O O O O O Si O Si O O O O O O Si Si Si O Si O Si O Si O O Si O Si Si O O O O O O O Hf O O O Hf O O O Hf O O O O Hf Hf Hf O Hf Hf Hf O Hf Hf O Hf O Hf Hf O O O Hf Hf O O O O O Hf O O O Hf O O O Hf Hf O Hf O Hf Hf O O O O O O O O O Hf O O O O O O O O Th O O B O B O O Th O Th Th O O Th O O Th O O O O", "tags": "00101011101100111000011000001111010101111000110011001100011111110000110021212221121112122211212111211121221221111212221222212111111222112222121211111111111111111111111", "positions_angstrom": [[1.993, 1.491, 8.691], [4.124, 2.274, 7.294], [1.04, 6.833, 12.254], [9.264, 4.665, 5.77], [8.593, 8.635, 9.641], [5.684, 2.677, 5.263], [4.894, 9.626, 9.267], [3.7, 3.898, 11.078], [8.115, 0.651, 10.156], [8.797, 4.752, 7.325], [4.358, 10.317, 13.273], [0.986, 5.791, 9.591], [2.145, 7.383, 7.754], [10.11, 0.345, 8.447], [6.64, 5.069, 10.654], [6.683, 9.146, 13.827], [3.568, 3.379, 9.595], [0.971, 0.713, 7.684], [4.201, 2.12, 5.689], [4.209, 0.537, 5.326], [8.827, 8.846, 5.78], [3.607, 2.741, 12.276], [8.734, 10.172, 9.022], [0.707, 1.694, 6.401], [6.186, 9.282, 5.759], [2.077, 8.446, 6.522], [9.853, 7.606, 6.09], [4.667, 9.713, 6.147], [2.428, 2.728, 13.582], [6.73, 8.309, 18.868], [7.072, 6.62, 10.822], [6.682, 4.63, 9.088], [0.854, 7.152, 8.719], [9.109, 3.568, 11.07], [7.365, 2.613, 7.394], [7.659, 4.172, 11.533], [4.688, 10.034, 7.736], [3.558, 9.244, 10.047], [7.652, 8.567, 16.022], [0.847, 8.312, 9.847], [8.358, 3.031, 15.396], [10.065, 7.369, 7.716], [2.804, 2.816, 5.116], [7.881, 3.848, 8.311], [5.529, 0.427, 10.03], [6.788, 0.34, 11.063], [1.689, 9.894, 7.126], [1.978, 3.761, 7.392], [10.259, 4.639, 11.483], [5.095, 4.778, 11.234], [3.549, 8.567, 5.846], [7.71, 10.076, 7.783], [7.156, 8.157, 10.267], [1.018, 5.592, 11.21], [2.926, 2.761, 8.261], [8.186, 3.61, 5.097], [1.425, 3.113, 6.007], [5.919, 8.34, 9.24], [5.056, 8.946, 13.76], [4.483, 7.796, 12.751], [7.881, 10.108, 16.519], [6.547, 1.295, 12.327], [2.959, 1.503, 14.465], [7.605, 7.948, 14.449], [9.304, 6.249, 5.353], [7.235, 2.443, 5.771], [7.643, 9.903, 6.172], [7.726, 0.898, 5.481], [8.937, 3.379, 9.464], [2.514, 4.908, 11.502], [0.268, 4.088, 5.437], [0.856, 7.983, 5.538], [7.889, 4.963, 23.49], [9.108, 8.563, 19.912], [1.344, 3.21, 23.114], [9.075, 6.948, 17.826], [7.886, 1.464, 23.485], [-0.127, 10.211, 21.728], [9.259, 8.46, 22.015], [3.886, 1.459, 19.785], [6.507, 5.503, 19.02], [-0.129, 3.212, 21.726], [5.148, 1.697, 13.694], [3.507, 2.933, 17.615], [7.463, 5.282, 16.52], [2.596, 10.218, 21.53], [3.805, 8.546, 19.905], [1.345, 10.211, 23.116], [1.345, 6.71, 23.109], [6.596, 6.71, 23.117], [6.654, 10.592, 17.451], [2.544, 3.073, 19.367], [4.011, 8.463, 22.012], [2.564, 10.214, 19.337], [2.639, 8.463, 23.482], [7.663, 10.224, 19.414], [7.973, 6.805, 19.522], [9.04, 10.025, 17.704], [6.592, 3.21, 23.114], [1.149, 6.341, 18.126], [7.319, 3.492, 19.39], [0.657, 7.208, 14.385], [0.196, 1.462, 23.542], [8.738, 2.918, 18.16], [2.639, 4.96, 23.48], [9.259, 1.461, 22.014], [-0.111, 1.536, 18.269], [5.448, 8.465, 23.542], [5.121, 3.21, 21.724], [0.4, 5.478, 15.468], [6.118, 3.233, 17.736], [9.539, 2.183, 11.757], [5.094, 1.497, 17.927], [2.598, 6.712, 21.526], [0.964, 2.595, 12.987], [5.124, 6.713, 21.727], [4.006, 1.46, 22.014], [0.198, 4.964, 23.54], [8.342, 0.633, 15.374], [7.847, 10.211, 21.531], [6.594, 10.211, 23.114], [9.257, 4.961, 22.015], [7.889, 8.461, 23.488], [6.443, 3.693, 15.781], [0.198, 8.458, 23.54], [2.674, 6.888, 19.41], [0.045, 8.357, 18.023], [9.17, 1.077, 19.848], [2.67, 6.584, 14.816], [4.514, 8.681, 15.308], [8.907, 4.943, 19.852], [7.846, 6.711, 21.532], [-0.126, 6.71, 21.72], [5.447, 4.961, 23.539], [3.723, 10.423, 17.607], [1.354, 1.42, 19.661], [4.01, 4.961, 22.01], [5.445, 1.46, 23.54], [2.592, 3.207, 21.527], [2.638, 1.463, 23.49], [4.842, 5.159, 15.915], [7.843, 3.215, 21.53], [0.783, 8.299, 16.133], [5.125, 10.212, 21.721], [3.309, 4.942, 19.811], [1.982, 9.157, 11.529], [3.746, 6.765, 17.694], [6.515, 1.488, 19.54], [9.01, 1.856, 15.627], [1.123, 10.312, 17.734], [0.285, 1.725, 12.132], [6.9, 9.247, 11.432], [1.614, 8.999, 13.814], [9.6, 4.801, 17.143], [0.926, 3.488, 18.133], [5.88, 6.963, 17.081], [2.531, 9.911, 15.67], [0.834, 0.577, 11.727], [5.523, 1.738, 15.649], [2.569, 5.04, 16.541], [9.123, 7.625, 14.048], [5.676, 3.686, 13.87], [4.474, 5.776, 13.698], [-0.258, 1.833, 16.199], [1.35, 8.511, 19.508], [2.738, 4.083, 14.35], [6.519, 6.732, 14.52]]}, "run_times": ["melt and quench of 2 cells with the learned potential PET-MAD, 64 runs (167 atoms): 2,367 to 5,486 s each on 4 vCPUs (AMD EPYC, Intel Xeon).", "r²SCAN relaxation, 128 runs (167 atoms): 151 to 1,305 s each on 16 vCPUs (AMD EPYC, Intel Xeon).", "HSE06 single point, 4 runs (167 atoms): 779 to 1,494 s each on 16 vCPUs (AMD EPYC, Intel Xeon)."]}